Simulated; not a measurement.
{"formula": "NiTeSe4", "space_group": "C2/m", "property": "magnetic ground state among collinear orders", "method": {"name": "r²SCAN+rVV10", "program": "dft", "known_error": "On metals of V to Ni other than oxides and halides in our tests, it told rightly whether a magnet has a net moment or is an antiferromagnet in 82 of 96, made strong magnets' net moments 14% too large on average, and gave moments to 13 of 22 that have no magnetic order. Its competing phases and elements may have used any of our builds. Put on one zero, their energies agreed within 0.13 meV per atom in nine of ten, but about one magnetic run in fifty ended in another state."}, "notes": ["The moments are spins alone, and a site's is that within a sphere whose radius is about 0.4 of its atom's shortest bond.", "The values with spin–orbit coupling rest on a further run, with no atom moved and the spins started along c. All the others leave it out.", "The polarisation is averaged over about 0.1 eV.", "Moments that are too large can reverse the polarisation's sign, as they do in iron.", "In our tests, without rVV10, r²SCAN made most magnetic metals' net moments too large, a few by over half. A weak moment can be several times too large, and even a large one may not be real.", "Without a U, r²SCAN+rVV10 can turn an insulating sulfide or selenide with moments into a metal, as r²SCAN did GaV₄S₈ in our tests, though most such metals had no gap in HSE06 either."], "caution": "Some of these results are doubtful; see the notes after them.", "values": {"magnetic_order": "ferromagnetic", "kind_of_order_is_decided_in_this_method": false, "net_moment_μB_per_formula_unit": 0.27, "magnetisation_T": 0.023, "site_moments_μB": {"Ni": 0.3}, "spin_polarisation_at_fermi_level_percent": 46, "with_spin_orbit": {"sizes_of_spin_moments_μB": {"Ni": 0.3}, "net_spin_moment_μB_per_formula_unit": 0.28}, "without_it_on_the_same_k_points": {"sizes_of_spin_moments_μB": {"Ni": 0.27}, "net_spin_moment_μB_per_formula_unit": 0.25}, "list_of_orders": [{"order": "parallel spins", "energy_meV_per_magnetic_atom": 0}, {"order": "no moments", "energy_meV_per_magnetic_atom": 7.2}, {"order": "spins opposed in all of the Ni–Ni pairs at 3.70 Å (0.2 μB on Ni)", "energy_meV_per_magnetic_atom": 7.8}]}, "structure": {"cell": {"a": 11.458, "b": 3.695, "c": 6.542, "beta": 100.43}, "sites": [["Ni", "2a", 0, 0, 0], ["Te", "2d", 0, 0.5, 0.5], ["Se", "4i", 0.1364, 0, 0.3302], ["Se", "4i", 0.3794, 0, 0.0895]], "relaxed_in": "r²SCAN+rVV10", "starting_structure": "a calculated one from the Open Quantum Materials Database"}, "ground_state": {"method": "r²SCAN+rVV10", "program": "dft", "energy_above_hull_meV_per_atom": 109}, "notes_on_the_results": {"notes": ["By their coarse meshes of k-points, the list's energies can be several meV off.", "The crystal's relaxation began in space group P-1 with 6 atoms in the primitive cell, and ended within 0.03 Å of the higher symmetry of space group C2/m.", "The magnetic order is undecided, since the lowest states are too close to rank with confidence. The values are for one of them. DFT often gives a metal weak moments that the real one lacks, so this one's may not be real.", "This is the lowest state found from 12 collinear starts. The list's distances and energies, per Ni, are from rougher runs with fewer k-points, on the structure relaxed from parallel spins. With the two compared states relaxed and with the full k-points, the best other state lies 3.9 meV per Ni higher."]}}